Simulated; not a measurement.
{"formula": "Ba4Ga4SnSe12", "space_group": "P-42_1c", "property": "refractive index and optical absorption", "method": {"name": "r²SCAN+rVV10 by independent particles, moved to HSE06's gap, without excitons, local fields, phonons or spin–orbit coupling", "program": "dft", "known_error": "In our tests on 54 crystals with direct gaps over 1.2 eV, it missed the refractive index measured below the gap by 3% on average, while Abbe numbers were about a quarter too high, and absorption near the edge was often only half the measured."}, "notes": ["The onsets share the error of HSE06's gap. In our tests on 150 semiconductors to which it gave 1 to 4 eV, HSE06 missed the measured gap by 0.3 eV on average, and was up to about 1 eV too narrow in ionic ones.", "The remaining notes are on the crystal's structure and ground state.", "The gap in r²SCAN+rVV10 is typically 20 to 30% too narrow, by our tests.", "With spin–orbit coupling a gap in r²SCAN+rVV10 is usually too narrow, so it needn't be nearer the real one than the gap without."], "caution": "Some of these results are doubtful; see the notes after them.", "structure": {"cell": {"a": 13.663, "c": 6.487}, "sites": [["Ba", "8e", 0.0207, 0.3062, 0.4534], ["Ga", "8e", 0.1431, 0.7556, 0.9477], ["Sn", "2a", 0, 0, 0], ["Se", "8e", 0.0138, 0.6417, 0.9559], ["Se", "8e", 0.0919, 0.8947, 0.7422], ["Se", "8e", 0.1961, 0.794, 0.2924]], "relaxed_in": "r²SCAN+rVV10", "starting_structure": "a measured one from the Crystallography Open Database"}, "values": {"refractive_index_at_long_wavelengths": 2.46, "electronic_permittivity": 6.04, "refractive_index_at_589_nm": 2.65, "refractive_index_at_589_nm_by_polarisation": {"across c": 2.62, "along c": 2.72}, "birefringence_at_long_wavelengths": 0.074, "birefringence_at_589_nm": 0.109, "abbe_number": null, "onset_of_direct_absorption_at_1_per_μm_eV": 2.47, "onset_above_band_gap_eV": 0.04, "onset_of_direct_absorption_at_10_per_μm_eV": 3.04, "direct_absorption_at_589_nm_per_μm": 0, "efficiency_of_an_ideal_solar_cell_0.5_μm_thick_by_direct_absorption_percent": 12.4}, "ground_state": {"method": "r²SCAN+rVV10", "program": "dft", "energy_above_hull_meV_per_atom": 0, "magnetic_order": "none"}, "notes_on_the_results": {"notes": ["Every transition is moved up by 0.50 eV, which makes the least direct gap 2.43 eV, as in HSE06. That is also its band gap.", "The transition across r²SCAN+rVV10's least direct gap, at Γ, is allowed: its Kane energy 2|p|²/m is 2.39 eV, as a mean over polarisations (1.9 across c and 3.4 along c). That is summed over the 3 transitions within about 0.03 eV of the lowest.", "The polarisations' onsets lie close together: their spread, from where one reaches 1 per μm to where all do, is 0.03 eV.", "Up to 9 eV, the mean ε₂, smoothed by 0.1 eV, has peaks of 3.5 at 3.4 eV and 11 at 6.2 eV.", "The mean index rises by 0.2205 from 656 to 486 nm, for an Abbe number of 7.5, which doesn't count, since the crystal absorbs at or near those wavelengths.", "Sunlight (AM1.5G) offers 7.1 mA/cm² above the band gap of 2.43 eV, of which a film 500 nm thick on a mirror, with no reflection at its front, absorbs 6.3. With only the radiative loss of a perfect absorber with that gap, a film's efficiency would be 12.4%.", "Spin–orbit coupling, which is left out, narrows the least direct gap by 0.14 eV, and may move the onsets by as much.", "The remaining notes are on the crystal's structure and ground state.", "The ground state's band edges weren't searched for again with spin–orbit coupling, so its gap with that may be too wide."]}, "run_times": {"this_property": ["HSE06 single point with band energies (42 atoms, 4 k-points, bands at 6 k-points): 2.6 min on 32 vCPUs (AMD EPYC).", "r²SCAN+rVV10 single point with independent-particle optics, 2 runs (42 atoms, 12 k-points): 1.7 min (1 k-point for the optics, 117 empty bands) and 14 min (253 empty bands, k·p interpolation between the k-points) on 16 vCPUs.", "Together these used 5.7 vCPU-hours."]}}